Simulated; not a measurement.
{"formula": "BaO3", "space_group": "Aea2", "property": "dielectric response", "method": {"name": "r²SCAN perturbation theory, at 0 K", "program": "dft", "known_error": "In our tests against measurements, in r²SCAN, electronic permittivities of main-group and closed-shell compounds were typically 4% too high (65 crystals), and static ones under 20 were 4% off (85, mostly measured at room temperature)."}, "notes": ["The indices and the reflectance, at normal incidence, hold well below the gap and above the vibrations, and the polarisability is by Clausius and Mossotti's relation. A single permittivity is a mean over directions, and the single index and the reflectance follow from the mean electronic permittivity. The principal indices are listed lowest first, and the birefringence is their spread.", "Tensors have x along a and y in the plane of a and b, and a Born tensor is that of the atom at its site's listed position, with a row for each direction of the field. An element's sites are numbered in the structure's order.", "The listed frequencies are harmonic, at Γ and transverse, with each degenerate set given once. Stability away from Γ wasn't calculated.", "The static permittivity is for a cell that keeps its shape, so it leaves out any part from a piezoelectric strain.", "The remaining notes are on the crystal's structure and ground state.", "The gap in r²SCAN is typically 20 to 30% too narrow, by our tests."], "values": {"static_permittivity": 10.3, "electronic_permittivity": 2.98, "ionic_permittivity": 7.28, "refractive_index": 1.73, "principal_refractive_indices": [1.686, 1.714, 1.779], "birefringence": 0.094, "reflectance_below_the_gap": 0.071, "electronic_polarisability_Å3_per_formula_unit": 6.36, "static_permittivity_tensor": [[15.6, 0, 0], [0, 8.09, 0], [0, 0, 7.11]], "electronic_permittivity_tensor": [[2.94, 0, 0], [0, 3.17, 0], [0, 0, 2.84]], "born_charges_e": [{"site": "Ba", "mean": 2.66, "tensor": [[2.79, 0.28, 0], [0.02, 2.65, 0], [0, 0, 2.53]]}, {"site": "O1", "mean": -0.14, "tensor": [[-0.41, 0.46, 0], [0.4, 0.54, 0], [0, 0, -0.56]]}, {"site": "O2", "mean": -1.26, "tensor": [[-1.19, -0.03, 0.01], [0.02, -1.6, -0.15], [0.25, 0.22, -0.99]]}], "infrared_active_frequencies_cm-1": [43, 108, 112, 125, 170, 180, 189, 208, 218, 249, 267, 289, 535, 725, 731, 916], "permittivity_that_each_adds": [2.64, 0.1, 0.3, 0.66, 1.32, 1.1, 0.07, 0.35, 0.0, 0.08, 0.38, 0.17, 0.02, 0.08, 0.01, 0.0], "other_optical_frequencies_cm-1": [84, 176, 270, 527, 913], "highest_polar_longitudinal_frequency_cm-1": 916}, "structure": {"cell": {"a": 5.863, "b": 7.225, "c": 6.33}, "sites": [["Ba", "4a", 0, 0, 0], ["O", "4a", 0, 0, 0.4721], ["O", "8b", 0.093, 0.1436, 0.6061]], "relaxed_in": "r²SCAN", "starting_structure": "a calculated one from the Open Quantum Materials Database"}, "ground_state": {"method": "r²SCAN", "program": "dft", "energy_above_hull_meV_per_atom": 103, "magnetic_order": "none"}, "notes_on_the_results": {"notes": ["Of the 7.28 that the ions add to the mean permittivity, 2.64 comes from the vibration at 43 cm⁻¹ (kinetic energy 51% Ba and 49% O), 1.32 from that at 170 cm⁻¹ (76% O and 24% Ba) and 1.10 from that at 180 cm⁻¹ (82% O and 18% Ba). The polar vibrations' mean frequency, weighted by what each adds and taken over inverse squares, is 68 cm⁻¹.", "The lowest optical vibration's kinetic energy is 51% Ba and 49% O, and the highest one's 100% O."]}, "run_times": {"this_property": ["r²SCAN DFPT Γ-point phonons, permittivity and Born charges with their ground state (8 atoms, 128 k-points, further k-points of its own for the field's response): 16 s on 16 vCPUs (AMD EPYC)."]}}